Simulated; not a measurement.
{"property": "binding of a point defect to a dislocation", "host": "ZnS", "host_structure": "zinc-blende", "dislocation": "30° Shockley partial", "burgers_vector": "1/6⟨112⟩, 2.20 Å long", "line": "⟨110⟩", "glide_plane": "{111}", "core": "S core", "form": "glide set, unreconstructed", "defect": "interstitial Li", "series": ["Interstitials at the 30° Shockley partial (S core) in ZnS, by defect", "Interstitial Li at the dislocations of ZnS, by dislocation"], "definition": "The defect's energy in the perfect crystal less that at its best place found at the core, each over the same cell without it, so that a positive value means attraction. The defect is defined by the atoms added and removed, and may take any shape. The main value has the Fermi level at the middle of each method's own gap, and on each side the charge that HSE06 makes stable there, among those found. The cores' own bands keep their filling.", "cell": "A periodic cell of 576 atoms, 15.2 Å long along the line, has two straight dislocations of opposite sign, joined by a ribbon of intrinsic stacking fault. Each lies 18 Å from the nearest other, and the cell was strained to cancel its mean stress, except along the line. The two cores are chemically unlike, and can carry opposite charges, which shifts each one's electrostatic potential. One dislocation takes the defect.", "method": "Plane-wave PAW DFT in our DFT code, at 0 K, with no vibrations or spin–orbit coupling. Every run has a cutoff of 330 eV (the middle of its fade, and below the program's default for many elements) and Gaussian smearing of 0.01 eV. r²SCAN relaxed the structures, at its own lattice. The values in HSE06 and a dielectric-dependent r²SCAN hybrid (18.4% exact exchange, which is 1/ε∞ in r²SCAN) are single points on those. Each supercell's energy follows our DFT code's search for lower electronic states, magnetic ones included. The reference is a perfect supercell of 576 atoms with the same length along the line. Forces are under 0.02 eV/Å, at the k-point (¼, ¼, ¼). Charged cells have Kumagai and Oba's correction, with r²SCAN's static permittivity (a mean of 8.5), and the two cells are aligned by the potential at the atoms farthest from the cores. A charge counts only where our own test finds its carriers bound to the defect, and not spread through the cell or along a core. A carrier that only a hybrid's own relaxation would trap is missed.", "search": "At the core the learned potential PET-MAD made 96 relaxations, from unlike hollows and other places and from random leaps. At each charge of the main search another learned potential relaxed 76 starts. In 168 more in all, the interstitial had changed places with a near atom. DFT relaxed 22 structures: the lowest of those, and at other charges its own lowest. The perfect crystal was searched likewise, with 6 in DFT.", "known_errors": "This kind of calculation missed its small check against measurements. In Si, r²SCAN binds neutral O 44% and neutral B 90% more strongly than measured, and neutral Au 53% more weakly, though measurements average over sites. A weaker check of sites, mostly against images of nitride alloys, passed with 9 of 10: in eight cases in GaN, AlN and diamond (four from one experiment) r²SCAN puts the solute on the observed side of the core, as its size alone would, and in GaN it picks the dislocation that gathers more Al, but not the one that gathers more Mg. Binding energies in other hosts, and the charge levels, are unchecked. In 15 repeats, a cell with 1.8 times the atoms changed r²SCAN's binding by 0.025 eV (3%) on average, and by up to 0.08 eV (20%) for a charged dopant in GaAs. In 5, a longer line changed it by 0.016 eV (1%) on average. In 29 random cases, two searches from different seeds, one twice as wide and neither with exchanges of atoms, gave main values within 0.05 eV in 25. For a vacancy and an interstitial in SiC they differed by 0.6 and 0.7 eV (19 and 66%). In 6 cases the energy at some charge differed by over 0.1 eV, so the other charges and the levels are less sure. On 67 bindings in 14 semiconductors, r²SCAN in VASP differed by 0.024 eV (2%) on average, and at most by 0.18 eV (43%), for Cu in InP. That leaves out five in which VASP ended in another spin state, and those in which it gave no value. In 58 tests of r²SCAN, PBEsol and RPBE on small cells, these settings gave forces within 0.5% of those at 600 eV with the default cores.", "doubts": ["A charged defect's binding here includes the electrostatic potential of a charged line, which depends on the distance to the other core, and in a real crystal on its screening."], "charge": {"at_the_core": 1, "in_the_perfect_crystal": 1}, "binding_energy_eV": {"r²SCAN": 1.21, "HSE06": 1.24, "dielectric-dependent r²SCAN hybrid": 1.28}, "agreement": "All find attraction. They span 0.07 eV, or 6% of their mean size.", "by_charge": {"+3": {"r²SCAN at the core": "4 S + 3 Zn at 2.32–2.88 Å, 0.0 μB, but not stable while the clean core is neutral, so the core itself may hold these carriers", "r²SCAN in the perfect crystal": "leaves holes in a band"}, "+2": {"r²SCAN at the core": "4 S + 2 Zn at 2.29–2.75 Å, 1.0 μB, but not stable while the clean core is neutral, so the core itself may hold these carriers", "r²SCAN in the perfect crystal": "not calculated"}, "+1": {"r²SCAN at the core": "4 S + 2 Zn at 2.24–2.75 Å, 0.0 μB", "r²SCAN in the perfect crystal": "4 S + 6 Zn at 2.33–2.81 Å, 0.0 μB", "binding_eV": {"r²SCAN": 1.21, "HSE06": 1.24}}, "0": {"r²SCAN at the core": "changes the other dislocation's bonds, probably by passing carriers to it", "r²SCAN in the perfect crystal": "leaves electrons in a band"}, "−1": {"r²SCAN at the core": "changes the other dislocation's bonds, probably by passing carriers to it", "r²SCAN in the perfect crystal": "leaves electrons in a band"}}, "charge_levels": {"about": "Transitions between the charges that count, in eV above the perfect crystal's valence edge, so with no shallow, hydrogen-like ones. HSE06 has only the charges that r²SCAN makes stable, or nearly so, in or near its gap, at the core or in the crystal. The core's are given only within the window in which the clean core stays neutral, as judged by the clean array's bands and by opening or forming a bond to trap two carriers, with like trials of one.", "r²SCAN": {"crystal's_gap": 2.71, "in_the_perfect_crystal": "none found", "window": [0.99, 2.47], "at_the_core": "none found", "binding_eV_with_the_Fermi_level_at_the_window's_ends": [1.21, 1.21]}, "HSE06": {"crystal's_gap": 3.38, "in_the_perfect_crystal": "none found", "window": [1.42, 3.14], "at_the_core": "none found", "binding_eV_with_the_Fermi_level_at_the_window's_ends": [1.24, 1.24]}}, "by_place": {"about": "r²SCAN's binding at each unlike place that it relaxed, with the charge +1 there and in the perfect crystal.", "columns": ["x from the core's middle (Å)", "y", "the clean site's volume (% over the crystal's)", "nearest atoms", "binding (eV)"], "rows": [[1.2, -0.8, 2.5, "4 S + 2 Zn at 2.24–2.75 Å", 1.21], [-1.1, 1.4, 2.7, "4 S + 3 Zn at 2.28–2.79 Å", 1.13], [0.1, 1.1, 4.7, "3 S + 1 Zn at 2.26–2.56 Å", 1.12], [0.5, 1.0, 4.7, "4 S + 2 Zn at 2.29–2.77 Å", 1.11], [-3.0, 1.2, 0.0, "4 S + 2 Zn at 2.32–2.84 Å", 1.1], [-0.3, -0.8, 2.5, "3 S + 2 Zn at 2.24–2.78 Å", 1.08], [-0.3, -1.0, 2.5, "3 S + 3 Zn at 2.23–2.76 Å", 1.07]]}, "structures_in_r²SCAN": {"about": "Of the main states. Atoms are given in Å from the guest, with z along the line, and at the core y normal to {111}. The crystal's nearest neighbours are 2.33 Å apart. An interstitial's clean site is the six nearest atoms of the clean cell. A Löwdin charge depends on its basis, and suits only a comparison of the two places.", "clean_core": {"period_ang": 3.81, "in_7.62_ang_of_line": {"rings_of_3_4_5_or_7_atoms": {}, "atoms_without_their_four_usual_neighbours": {"S bonded to 3 Zn": 2}}, "shortest_and_longest_bonds_ang": {"Zn–S": [2.24, 2.51]}, "least_and_greatest_bond_angle_deg": [86, 135]}, "at_the_core": {"ang_from_the_core's_middle": 1.4, "side": "the extra half-plane's (compressed)", "clean_site's_Voronoi_volume_percent_over_the_crystal's": 2.5, "electron's_potential_energy_at_the_clean_site_over_the_far_atoms'_eV": 0.93, "nearest_atoms": "4 S + 2 Zn at 2.24–2.75 Å", "host_atoms_that_moved_over_0.3_bonds": 0, "Lowdin_charge_e": 0.6, "moment_added_to_the_cell_muB": 0.0, "charge_correction_eV": 0.09, "atoms": ["Li 0.00 0.00 0.00", "S -0.76 0.56 2.03", "S -0.83 0.49 -2.04", "S 2.35 0.68 -0.13", "S 0.32 -2.46 0.21", "Zn -0.81 -1.80 -1.81", "Zn 1.31 1.51 1.89", "Zn 1.23 1.45 -2.16", "Zn -0.76 -1.71 2.26", "Zn 2.52 -1.67 0.04", "Zn -2.76 1.44 -1.22", "S -3.91 0.70 0.66", "Zn -2.76 1.45 2.66", "S 0.99 3.77 1.36", "S -2.98 -2.48 -1.44"]}, "in_the_perfect_crystal": {"nearest_atoms": "4 S + 6 Zn at 2.33–2.81 Å", "host_atoms_that_moved_over_0.3_bonds": 0, "Lowdin_charge_e": 0.6, "moment_added_to_the_cell_muB": 0.0, "charge_correction_eV": 0.09, "atoms": ["Li 0.00 0.00 0.00", "S -1.10 0.78 -1.91", "S 0.01 -2.33 0.00", "S -1.10 0.78 1.91", "S 2.20 0.78 0.00", "Zn -1.14 -1.62 -1.98", "Zn -1.14 -1.62 1.98", "Zn -2.29 1.62 0.00", "Zn 1.15 1.62 -1.98", "Zn 1.15 1.62 1.98", "Zn 2.30 -1.62 0.00"]}}, "run_times": ["r²SCAN relaxation of the host alone in the dipole's cell, with a search for lower electronic states, in our DFT code (576 atoms): 43 s on one H100.", "a search of a defect's sites and shapes, with the learned potential PET-MAD, 2 runs (576 atoms): 319 to 585 s each on 16 vCPUs (AMD EPYC 9755).", "r²SCAN relaxation of the defect in the dipole's cell, with a search for lower electronic states, in our DFT code, 22 runs (577 atoms): 40 to 298 s each on one H100.", "relaxations with a learned potential, and not DFT, 13 runs (577 atoms): 5 to 24 s each on one shared H100.", "r²SCAN relaxation of the host after the guest has left, in the dipole's cell, with a search for lower electronic states, in our DFT code, 5 runs (576 atoms): 44 to 66 s each on one H100.", "HSE06 single point of the defect in the dipole's cell, with a search for lower electronic states, in our DFT code, 3 runs (577 atoms): 88 to 93 s each on one H100.", "HSE06 single point of the host alone in the dipole's cell, with a search for lower electronic states, in our DFT code (576 atoms): 93 s on one H100.", "r²SCAN relaxation of carriers that the clean core traps, in the dipole's cell, with a search for lower electronic states, in our DFT code, 7 runs (576 atoms): 48 to 412 s each on one H100.", "HSE06 single point of carriers that the clean core traps, in the dipole's cell, with a search for lower electronic states, in our DFT code, 3 runs (576 atoms): 89 to 92 s each on one H100.", "dielectric-dependent r²SCAN hybrid single point of the defect in the dipole's cell, with a search for lower electronic states, in our DFT code (577 atoms): 127 s on one H100.", "dielectric-dependent r²SCAN hybrid single point of the host alone in the dipole's cell, with a search for lower electronic states, in our DFT code (576 atoms): 127 s on one H100.", "r²SCAN relaxation of the host alone in the perfect supercell, with a search for lower electronic states, in our DFT code (576 atoms): 36 s on one H100.", "r²SCAN relaxation of the defect in the perfect supercell, with a search for lower electronic states, in our DFT code, 6 runs (577 atoms): 40 to 49 s each on one H100.", "HSE06 single point of the defect in the perfect supercell, with a search for lower electronic states, in our DFT code (577 atoms): 90 s on one H100.", "HSE06 single point of the host alone in the perfect supercell, with a search for lower electronic states, in our DFT code (576 atoms): 92 s on one H100.", "dielectric-dependent r²SCAN hybrid single point of the defect in the perfect supercell, with a search for lower electronic states, in our DFT code (577 atoms): 126 s on one H100.", "dielectric-dependent r²SCAN hybrid single point of the host alone in the perfect supercell, with a search for lower electronic states, in our DFT code (576 atoms): 130 s on one H100."]}